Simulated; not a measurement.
{"material": "RuB₂ on 6H-SiC(0001)", "family": "contacts to silicon carbide", "design": {"semiconductor": "6H-SiC", "face": "(0001)", "contact": "RuB2"}, "name": "RuB₂ on 6H-SiC(0001)", "semiconductor": "6H-SiC", "semiconductor_face": "(0001)", "contact": "RuB2", "contact_structure": "relaxed from COD 1510818", "contact_space_group": "Pmmn", "spin": "none, so any magnetic order is left out", "terminating_element": null, "segregated_element": null, "method": "Periodic cells of alternating semiconductor and contact, each with two interfaces and its own orientation of the contact, which takes the strain. The learned potential PET-MAD chose each cell's endings and arrangement. Our DFT code then relaxed all but the semiconductor's middle in r²SCAN (PAW, 480 eV). A barrier joins r²SCAN's Fermi level to the bulk's HSE06 band edges through the electrostatic potential in that middle, with spin–orbit coupling in the valence edge. It is the named face's, and the interface energy is the mean of that face's and the opposite one's. The interface energy is against the bulk semiconductor and the strained contact, whose strain energy is the learned potential's, at the chemical potentials given, and against the pure element for any added atoms. A relaxation has settled once its forces are under 0.12 eV/Å and the next step promises under 0.03 eV, or once they are under 0.35 eV/Å and two steps have gained under 0.03 eV.", "check_against_measurements": {"summary": "This method failed its comparison with measurements on such contacts. Against 8 published barriers of cleanly laid or reacted contacts on bare 6H-SiC, it was 0.39 eV off (root mean square), and 0.18 eV too high on average. Seven more, on oxygen-covered 3C-SiC, were 0.71 eV too low. Over all 15, the difference between two contacts was 0.51 eV off, which is worse than the 0.41 eV of predicting none, and had the right sign in only 12 of 23 pairs that differ by 0.2 eV or more. Most compounds, and interface energies, are unchecked. The calculated gaps are 0.11 to 0.14 eV under the measured ones in Hara's thesis (Kyoto University). So these values are this method's, and aren't known to be a real contact's.", "properties": {}}, "notes": ["with one cell, the barrier is that of the arrangement found, and another search could give a different one", "on this polar face the barrier is rough, as the potential's slope in the semiconductor's middle is followed in a straight line to the face", "every interface is clean and at 0 K; the search lets the outer 3 to 4 Å of each crystal mix, which for a reactive metal can take up most or all of the contact, as that may be only 11 Å thick", "the search is short and can miss the lowest arrangement, and the barriers have no image lowering or band bending", "the k-mesh is shifted to leave out the zone's centre, so states at a band's very edge aren't sampled; a negative barrier means that the Fermi level lies in the band, and its size is rough", "VASP supplied the band edges' small steps from the k-mesh to the true extrema, and the spin–orbit shift", "the search could add or remove outer atoms, so the element that meets the contact needn't be the one that usually ends this face"], "electron_barrier_eV": 1.7, "hole_barrier_eV": 1.21, "hse06_band_gap_eV": 2.91, "interface_energy_J_per_m2": 1.84, "values_are": "means over the cells", "cells_without_a_result": 0, "barrier_standard_error_eV": 0.27, "barrier_standard_error_is": "from the 0.27 eV by which such a contact's cells usually scatter", "chemical_potentials_against_the_elements_eV": {"Si": -0.36, "C": -0.36, "Ru": -0.47, "B": -0.23}, "cells": [{"contact_face": "(110)", "contact_strains_percent": [1.6, -2.4], "area_angstrom2": 65.6, "formula": "C64B66Ru36Si72", "electron_barrier_eV": 1.7, "hole_barrier_eV": 1.21, "interface_energy_J_per_m2": 1.84, "rough_electron_barrier_at_the_opposite_face_eV": 1.11, "k_mesh": [6, 2, 1], "largest_force_eV_per_angstrom": 0.182, "relaxation_settled": true, "thickest_mixed_layer_angstrom": 0.0, "contact_atoms": 102, "contact_atoms_over_3.6_angstrom_from_the_semiconductors": 70, "structure_from_the_learned_potential": {"lattice_angstrom": [[0.0, 5.329, 0.0], [-12.307, 0.0, 0.0], [-4.095, 0.308, 36.39]], "species": ["B", "B", "B", "B", "B", "B", "Ru", "Ru", "Ru", "Ru", "Ru", "Ru", "B", "B", "B", "B", "B", "B", "B", "B", "B", "B", "B", "B", "Ru", "Ru", "Ru", "Ru", "Ru", "Ru", "Si", "Si", "Si", "Si", "Si", "Si", "Si", "Si", "C", "C", "C", "C", "C", "C", "C", "C", "Si", "Si", "Si", "Si", "Si", "Si", "Si", "Si", "C", "C", "C", "C", "C", "C", "C", "C", "Si", "Si", "Si", "Si", "Si", "Si", "Si", "Si", "C", "C", "C", "C", "C", "C", "C", "C", "Si", "Si", "Si", "Si", "Si", "Si", "Si", "Si", "C", "C", "C", "C", "C", "C", "C", "C", "Si", "Si", "Si", "Si", "Si", "Si", "Si", "Si", "C", "C", "C", "C", "C", "C", "C", "C", "Si", "Si", "Si", "Si", "Si", "Si", "Si", "Si", "C", "C", "C", "C", "C", "C", "C", "C", "Si", "Si", "Si", "Si", "Si", "Si", "Si", "Si", "C", "C", "C", "C", "C", "C", "C", "C", "Si", "Si", "Si", "Si", "Si", "Si", "Si", "Si", "C", "C", "C", "C", "C", "C", "C", "C", "Si", "Si", "Si", "Si", "Si", "Si", "Si", "Si", "B", "B", "B", "B", "B", "B", "Ru", "Ru", "Ru", "Ru", "Ru", "Ru", "B", "B", "B", "B", "B", "B", "B", "B", "B", "B", "B", "B", "Ru", "Ru", "Ru", "Ru", "Ru", "Ru", "B", "B", "B", "B", "B", "B", "B", "B", "B", "B", "B", "B", "Ru", "Ru", "Ru", "Ru", "Ru", "Ru", "B", "B", "B", "B", "B", "B", "B", "B", "B", "B", "B", "B", "Ru", "Ru", "Ru", "Ru", "Ru", "Ru", "B", "B", "B", "B", "B", "B"], "cartesian_positions_angstrom": [[-9.031, 5.039, -14.198], [-7.924, 2.376, -14.195], [-4.92, 5.018, -14.156], [-3.822, 2.341, -14.152], [-12.034, 2.352, -14.156], [-0.826, 5.002, -14.154], [-7.037, 4.293, -13.721], [-9.918, 1.625, -13.72], [-2.95, 4.236, -13.683], [-1.699, 1.569, -13.686], [-11.14, 4.269, -13.674], [-5.815, 1.603, -13.674], [-9.023, 3.545, -13.182], [-7.934, 0.882, -13.18], [-12.045, 0.838, -13.139], [-4.912, 3.504, -13.138], [-3.835, 0.843, -13.125], [-0.814, 3.504, -13.127], [-7.892, 3.895, -11.844], [-9.079, 1.213, -11.842], [-4.979, 1.218, -11.736], [-11.984, 3.88, -11.736], [-0.826, 1.136, -11.67], [-3.828, 3.8, -11.671], [-2.878, 0.316, -11.255], [-1.775, 2.981, -11.253], [-9.885, 3.164, -11.221], [-7.076, 0.509, -11.208], [-5.935, 3.194, -11.222], [-11.042, 0.522, -11.204], [-4.753, 4.805, -9.907], [-12.197, 2.16, -9.898], [-9.072, 1.424, -9.807], [-7.866, 4.085, -9.805], [-1.268, 4.596, -9.742], [-3.346, 1.921, -9.716], [-5.872, 1.677, -9.539], [-11.041, 4.326, -9.531], [-4.616, 4.473, -7.96], [-0.003, 1.811, -7.953], [-9.205, 1.689, -7.897], [-7.721, 4.353, -7.896], [-1.517, 4.506, -7.869], [-3.092, 1.838, -7.855], [-6.154, 1.765, -7.747], [-10.768, 4.429, -7.742], [-3.087, 0.038, -7.282], [-1.527, 2.706, -7.279], [-6.166, 5.287, -7.252], [-10.758, 2.623, -7.247], [-4.614, 2.711, -7.218], [-12.31, 0.049, -7.218], [-7.708, 2.613, -7.208], [-9.215, 5.279, -7.206], [-9.218, -0.014, -5.33], [-10.762, 2.642, -5.352], [-6.162, 5.306, -5.355], [-7.706, 2.649, -5.331], [-3.086, 5.34, -5.372], [-4.615, 2.684, -5.336], [-0.002, 0.02, -5.336], [-1.531, 2.678, -5.37], [-10.77, 4.433, -4.72], [-0.003, 1.785, -4.712], [-7.69, 4.425, -4.704], [-9.233, 1.761, -4.703], [-4.614, 4.449, -4.712], [-6.154, 1.768, -4.721], [-1.544, 4.452, -4.726], [-3.072, 1.787, -4.727], [-10.768, 4.441, -2.831], [0.0, 1.776, -2.831], [-7.692, 4.441, -2.831], [-9.23, 1.776, -2.831], [-4.615, 4.441, -2.831], [-6.153, 1.776, -2.831], [-1.538, 4.441, -2.831], [-3.077, 1.776, -2.831], [0.0, 3.553, -2.204], [-1.538, 0.888, -2.204], [-9.23, 3.553, -2.204], [-10.768, 0.888, -2.204], [-6.153, 3.553, -2.204], [-7.692, 0.888, -2.204], [-3.077, 3.553, -2.204], [-4.615, 0.888, -2.204], [0.0, 3.553, -0.317], [-1.538, 0.888, -0.317], [-9.23, 3.553, -0.317], [-10.768, 0.888, -0.317], [-6.153, 3.553, -0.317], [-7.692, 0.888, -0.317], [-3.077, 3.553, -0.317], [-4.615, 0.888, -0.317], [-9.23, 0.0, 0.314], [-10.768, 2.664, 0.314], [-6.153, 5.329, 0.314], [-7.692, 2.664, 0.314], [-3.077, 5.329, 0.314], [-4.615, 2.664, 0.314], [0.0, 0.0, 0.314], [-1.538, 2.664, 0.314], [-9.23, 0.0, 2.206], [-10.768, 2.664, 2.206], [-6.153, 5.329, 2.206], [-7.692, 2.664, 2.206], [-3.077, 5.329, 2.206], [-4.615, 2.664, 2.206], [0.0, 0.0, 2.206], [-1.538, 2.664, 2.206], [0.0, 3.553, 2.831], [-1.538, 0.888, 2.831], [-9.23, 3.553, 2.831], [-10.768, 0.888, 2.831], [-6.153, 3.553, 2.831], [-7.692, 0.888, 2.831], [-3.077, 3.553, 2.831], [-4.615, 0.888, 2.831], [-0.002, 3.556, 4.718], [-1.54, 0.89, 4.718], [-9.231, 3.548, 4.717], [-10.77, 0.89, 4.717], [-6.151, 3.554, 4.717], [-7.69, 0.883, 4.717], [-3.075, 3.555, 4.718], [-4.613, 0.891, 4.718], [-10.769, 4.442, 5.345], [-0.005, 1.78, 5.349], [-7.694, 4.432, 5.348], [-9.228, 1.768, 5.348], [-4.61, 4.444, 5.35], [-6.153, 1.778, 5.346], [-1.54, 4.445, 5.356], [-3.076, 1.78, 5.356], [-10.767, 4.444, 7.226], [-6.155, 1.779, 7.227], [-0.007, 1.787, 7.231], [-4.609, 4.451, 7.233], [-7.697, 4.421, 7.234], [-9.226, 1.757, 7.234], [-3.078, 1.79, 7.243], [-1.539, 4.455, 7.243], [-6.16, 5.327, 7.844], [-10.762, 2.664, 7.843], [-12.301, 0.012, 7.869], [-4.622, 2.675, 7.872], [-7.695, 2.642, 7.88], [-9.228, 5.307, 7.88], [-1.543, 2.684, 7.892], [-3.074, 0.02, 7.893], [-6.18, 5.322, 9.703], [-10.745, 2.659, 9.702], [-12.278, 0.032, 9.754], [-4.648, 2.695, 9.76], [-1.544, 2.708, 9.794], [-3.074, 0.044, 9.797], [-7.701, 2.604, 9.798], [-9.225, 5.269, 9.798], [-12.282, 1.819, 10.384], [-4.644, 4.482, 10.387], [-9.274, 1.716, 10.405], [-7.652, 4.38, 10.406], [-6.133, 1.726, 10.428], [-10.793, 4.394, 10.427], [-1.512, 4.5, 10.429], [-3.102, 1.835, 10.434], [-12.044, 2.058, 12.34], [-4.889, 4.723, 12.344], [-0.885, 4.711, 12.414], [-3.741, 2.05, 12.424], [-7.881, 2.132, 12.596], [-9.051, 4.796, 12.596], [-5.849, 1.36, 12.89], [-11.078, 4.023, 12.886], [-7.06, 4.021, 12.896], [-9.87, 1.356, 12.899], [-2.89, 3.952, 13.03], [-1.741, 1.284, 13.026], [-12.025, 0.552, 13.28], [-4.906, 3.216, 13.287], [-0.761, 3.191, 13.328], [-3.863, 0.528, 13.335], [-7.889, 0.586, 13.369], [-9.042, 3.25, 13.368], [-0.816, 0.879, 14.852], [-3.811, 3.546, 14.859], [-4.922, 0.891, 14.864], [-12.011, 3.558, 14.858], [-9.024, 0.91, 14.878], [-7.908, 3.576, 14.879], [-11.137, 0.147, 15.343], [-5.794, 2.811, 15.353], [-7.038, 0.155, 15.38], [-2.953, 0.149, 15.379], [-9.892, 2.82, 15.38], [-1.672, 2.811, 15.37], [-9.021, 4.727, 15.847], [-0.815, 4.716, 15.836], [-4.926, 4.714, 15.846], [-7.908, 2.063, 15.848], [-12.006, 2.049, 15.837], [-3.81, 2.052, 15.845], [-9.025, 2.379, 17.322], [-0.82, 2.37, 17.307], [-4.93, 2.372, 17.315], [-7.906, 5.044, 17.323], [-12.003, 5.04, 17.304], [-3.809, 5.037, 17.317], [-9.889, 4.294, 17.818], [-1.687, 4.286, 17.79], [-5.793, 4.282, 17.81], [-7.042, 1.628, 17.82], [-11.14, 1.62, 17.797], [-2.944, 1.624, 17.806], [-9.023, 0.872, 18.304], [-0.82, 0.867, 18.284], [-4.926, 0.866, 18.302], [-7.907, 3.535, 18.308], [-12.009, 3.533, 18.284], [-3.808, 3.531, 18.3], [-9.025, 3.848, 19.777], [-0.824, 3.854, 19.752], [-4.926, 3.843, 19.774], [-7.908, 1.184, 19.778], [-12.01, 1.192, 19.754], [-3.81, 1.184, 19.773], [-9.893, 0.436, 20.264], [-1.692, 0.436, 20.235], [-5.791, 0.422, 20.264], [-7.043, 3.09, 20.27], [-11.143, 3.101, 20.238], [-2.942, 3.099, 20.261], [-9.027, 2.343, 20.761], [-0.82, 2.351, 20.727], [-4.924, 2.338, 20.759], [-7.909, 5.004, 20.762], [-12.015, 5.016, 20.727], [-3.808, 5.006, 20.759]]}, "structure_relaxed_in_r2scan": {"lattice_angstrom": [[0.0, 5.329, 0.0], [-12.307, 0.0, 0.0], [-4.091, 0.354, 36.422]], "species": ["B", "B", "B", "B", "B", "B", "Ru", "Ru", "Ru", "Ru", "Ru", "Ru", "B", "B", "B", "B", "B", "B", "B", "B", "B", "B", "B", "B", "Ru", "Ru", "Ru", "Ru", "Ru", "Ru", "Si", "Si", "Si", "Si", "Si", "Si", "Si", "Si", "C", "C", "C", "C", "C", "C", "C", "C", "Si", "Si", "Si", "Si", "Si", "Si", "Si", "Si", "C", "C", "C", "C", "C", "C", "C", "C", "Si", "Si", "Si", "Si", "Si", "Si", "Si", "Si", "C", "C", "C", "C", "C", "C", "C", "C", "Si", "Si", "Si", "Si", "Si", "Si", "Si", "Si", "C", "C", "C", "C", "C", "C", "C", "C", "Si", "Si", "Si", "Si", "Si", "Si", "Si", "Si", "C", "C", "C", "C", "C", "C", "C", "C", "Si", "Si", "Si", "Si", "Si", "Si", "Si", "Si", "C", "C", "C", "C", "C", "C", "C", "C", "Si", "Si", "Si", "Si", "Si", "Si", "Si", "Si", "C", "C", "C", "C", "C", "C", "C", "C", "Si", "Si", "Si", "Si", "Si", "Si", "Si", "Si", "C", "C", "C", "C", "C", "C", "C", "C", "Si", "Si", "Si", "Si", "Si", "Si", "Si", "Si", "B", "B", "B", "B", "B", "B", "Ru", "Ru", "Ru", "Ru", "Ru", "Ru", "B", "B", "B", "B", "B", "B", "B", "B", "B", "B", "B", "B", "Ru", "Ru", "Ru", "Ru", "Ru", "Ru", "B", "B", "B", "B", "B", "B", "B", "B", "B", "B", "B", "B", "Ru", "Ru", "Ru", "Ru", "Ru", "Ru", "B", "B", "B", "B", "B", "B", "B", "B", "B", "B", "B", "B", "Ru", "Ru", "Ru", "Ru", "Ru", "Ru", "B", "B", "B", "B", "B", "B"], "cartesian_positions_angstrom": [[-9.028, 5.043, -14.2], [-7.91, 2.379, -14.2], [-4.916, 5.011, -14.173], [-3.807, 2.332, -14.179], [-12.023, 2.347, -14.171], [-0.824, 4.997, -14.174], [-7.038, 4.301, -13.724], [-9.9, 1.637, -13.723], [-2.952, 4.232, -13.709], [-1.68, 1.568, -13.702], [-11.143, 4.266, -13.721], [-5.797, 1.602, -13.725], [-9.03, 3.563, -13.184], [-7.91, 0.897, -13.186], [-12.04, 0.853, -13.154], [-4.897, 3.518, -13.155], [-3.815, 0.857, -13.155], [-0.816, 3.52, -13.152], [-7.934, 3.961, -11.833], [-9.003, 1.295, -11.833], [-4.944, 1.284, -11.771], [-11.992, 3.947, -11.764], [-0.799, 1.131, -11.652], [-3.828, 3.794, -11.653], [-2.827, 0.313, -11.29], [-1.797, 2.974, -11.282], [-9.92, 3.195, -11.201], [-7.015, 0.532, -11.204], [-5.955, 3.206, -11.307], [-10.981, 0.54, -11.303], [-4.764, 4.857, -9.935], [-12.166, 2.194, -9.932], [-9.092, 1.436, -9.818], [-7.835, 4.102, -9.818], [-1.279, 4.514, -9.672], [-3.345, 1.845, -9.668], [-5.792, 1.743, -9.557], [-11.13, 4.406, -9.554], [-4.619, 4.47, -7.965], [0.007, 1.805, -7.963], [-9.203, 1.697, -7.914], [-7.72, 4.361, -7.915], [-1.553, 4.479, -7.822], [-3.061, 1.815, -7.821], [-6.145, 1.772, -7.755], [-10.779, 4.438, -7.753], [-3.097, 0.027, -7.253], [-1.516, 2.689, -7.253], [-6.159, 5.296, -7.259], [-10.763, 2.633, -7.256], [-4.602, 2.701, -7.215], [-12.322, 0.038, -7.213], [-7.699, 2.619, -7.223], [-9.224, 5.284, -7.224], [-9.216, -0.014, -5.339], [-10.762, 2.643, -5.355], [-6.16, 5.308, -5.356], [-7.705, 2.65, -5.338], [-3.092, 5.334, -5.351], [-4.608, 2.683, -5.331], [-0.008, 0.018, -5.328], [-1.522, 2.671, -5.352], [-10.769, 4.436, -4.726], [0.001, 1.781, -4.709], [-7.69, 4.426, -4.71], [-9.232, 1.762, -4.71], [-4.617, 4.445, -4.709], [-6.152, 1.771, -4.726], [-1.548, 4.447, -4.721], [-3.068, 1.784, -4.722], [-10.768, 4.441, -2.831], [0.0, 1.776, -2.831], [-7.692, 4.441, -2.831], [-9.23, 1.776, -2.831], [-4.615, 4.441, -2.831], [-6.153, 1.776, -2.831], [-1.538, 4.441, -2.831], [-3.077, 1.776, -2.831], [0.0, 3.553, -2.204], [-1.538, 0.888, -2.204], [-9.23, 3.553, -2.204], [-10.768, 0.888, -2.204], [-6.153, 3.553, -2.204], [-7.692, 0.888, -2.204], [-3.077, 3.553, -2.204], [-4.615, 0.888, -2.204], [0.0, 3.553, -0.317], [-1.538, 0.888, -0.317], [-9.23, 3.553, -0.317], [-10.768, 0.888, -0.317], [-6.153, 3.553, -0.317], [-7.692, 0.888, -0.317], [-3.077, 3.553, -0.317], [-4.615, 0.888, -0.317], [-9.23, 0.0, 0.314], [-10.768, 2.664, 0.314], [-6.153, 5.329, 0.314], [-7.692, 2.664, 0.314], [-3.077, 5.329, 0.314], [-4.615, 2.664, 0.314], [0.0, 0.0, 0.314], [-1.538, 2.664, 0.314], [-9.23, 0.0, 2.206], [-10.768, 2.664, 2.206], [-6.153, 5.329, 2.206], [-7.692, 2.664, 2.206], [-3.077, 5.329, 2.206], [-4.615, 2.664, 2.206], [0.0, 0.0, 2.206], [-1.538, 2.664, 2.206], [0.0, 3.553, 2.831], [-1.538, 0.888, 2.831], [-9.23, 3.553, 2.831], [-10.768, 0.888, 2.831], [-6.153, 3.553, 2.831], [-7.692, 0.888, 2.831], [-3.077, 3.553, 2.831], [-4.615, 0.888, 2.831], [-0.0, 3.557, 4.716], [-1.54, 0.892, 4.716], [-9.231, 3.549, 4.717], [-10.77, 0.89, 4.715], [-6.153, 3.555, 4.716], [-7.691, 0.885, 4.717], [-3.075, 3.556, 4.716], [-4.615, 0.892, 4.717], [-10.768, 4.444, 5.342], [-0.004, 1.781, 5.344], [-7.694, 4.434, 5.345], [-9.23, 1.769, 5.345], [-4.611, 4.445, 5.344], [-6.154, 1.78, 5.343], [-1.538, 4.446, 5.348], [-3.077, 1.782, 5.349], [-10.767, 4.442, 7.226], [-6.156, 1.778, 7.227], [-0.006, 1.788, 7.228], [-4.612, 4.452, 7.228], [-7.696, 4.422, 7.234], [-9.227, 1.758, 7.234], [-3.085, 1.788, 7.236], [-1.532, 4.453, 7.236], [-6.162, 5.329, 7.842], [-10.762, 2.664, 7.842], [-12.298, 0.013, 7.864], [-4.624, 2.677, 7.864], [-7.696, 2.642, 7.875], [-9.227, 5.306, 7.874], [-1.547, 2.68, 7.87], [-3.07, 0.015, 7.87], [-6.171, 5.328, 9.708], [-10.752, 2.664, 9.706], [-12.278, 0.027, 9.758], [-4.645, 2.692, 9.758], [-1.547, 2.697, 9.77], [-3.07, 0.032, 9.77], [-7.703, 2.618, 9.798], [-9.222, 5.282, 9.796], [-12.288, 1.817, 10.373], [-4.635, 4.482, 10.374], [-9.279, 1.731, 10.405], [-7.646, 4.397, 10.404], [-6.138, 1.732, 10.442], [-10.785, 4.396, 10.442], [-1.518, 4.482, 10.395], [-3.099, 1.818, 10.394], [-12.047, 2.072, 12.337], [-4.869, 4.735, 12.337], [-0.901, 4.738, 12.43], [-3.707, 2.071, 12.427], [-7.89, 2.13, 12.538], [-9.023, 4.794, 12.534], [-5.862, 1.38, 12.957], [-11.055, 4.043, 12.958], [-7.042, 4.026, 12.934], [-9.872, 1.363, 12.929], [-2.862, 3.969, 13.064], [-1.745, 1.305, 13.067], [-12.025, 0.572, 13.298], [-4.889, 3.236, 13.297], [-0.76, 3.213, 13.353], [-3.85, 0.548, 13.351], [-7.891, 0.593, 13.36], [-9.025, 3.258, 13.361], [-0.815, 0.91, 14.879], [-3.794, 3.573, 14.879], [-4.916, 0.92, 14.879], [-12.001, 3.585, 14.879], [-9.024, 0.933, 14.889], [-7.892, 3.597, 14.889], [-11.125, 0.18, 15.375], [-5.794, 2.845, 15.374], [-7.034, 0.189, 15.385], [-2.949, 0.182, 15.408], [-9.882, 2.852, 15.386], [-1.66, 2.848, 15.408], [-9.014, 4.753, 15.856], [-0.809, 4.753, 15.856], [-4.91, 4.74, 15.863], [-7.902, 2.088, 15.857], [-12.006, 2.077, 15.861], [-3.804, 2.089, 15.859], [-9.02, 2.414, 17.334], [-0.81, 2.407, 17.337], [-4.919, 2.409, 17.329], [-7.898, 5.077, 17.333], [-11.996, 5.079, 17.325], [-3.802, 5.068, 17.342], [-9.882, 4.33, 17.823], [-1.676, 4.325, 17.818], [-5.786, 4.322, 17.829], [-7.034, 1.662, 17.82], [-11.131, 1.662, 17.824], [-2.937, 1.658, 17.828], [-9.012, 0.91, 18.313], [-0.81, 0.908, 18.308], [-4.916, 0.905, 18.32], [-7.903, 3.573, 18.316], [-12.003, 3.576, 18.308], [-3.802, 3.568, 18.316], [-9.016, 3.894, 19.79], [-0.816, 3.905, 19.779], [-4.918, 3.887, 19.792], [-7.898, 1.224, 19.788], [-11.997, 1.24, 19.78], [-3.802, 1.228, 19.792], [-9.877, 0.481, 20.266], [-1.678, 0.493, 20.25], [-5.78, 0.468, 20.276], [-7.037, 3.133, 20.267], [-11.135, 3.158, 20.256], [-2.938, 3.144, 20.268], [-9.017, 2.393, 20.764], [-0.809, 2.408, 20.75], [-4.917, 2.388, 20.777], [-7.898, 5.054, 20.774], [-12.008, 5.073, 20.752], [-3.797, 5.056, 20.767]]}}], "notes_on_the_results": {"notes": ["the chemical potentials given are in the middle of the range that the two crystals allow; the search could add or remove atoms at those, as if from a reservoir, and the interface energy includes what that gained; had the two crystals been their only source, with pure elements left over, the same cells would give about 2.4 J/m², or less if those elements reacted in turn"]}, "run_times": ["structure search with the learned potential PET-MAD, 3 runs (179 to 275 atoms): 912 to 1,362 s each on 16 vCPUs (AMD EPYC).", "r²SCAN relaxation in our DFT code (238 atoms): 686 s on 16 vCPUs (AMD EPYC).", "r²SCAN single point in our DFT code (238 atoms): 441 s on 16 vCPUs (AMD EPYC)."]}